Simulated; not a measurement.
{"formula": "Cu2NiGeTe4", "space_group": "I-42m", "property": "band gap", "method": {"name": "HSE06, without phonons or spin–orbit coupling", "program": "dft", "known_error": "In our tests HSE06 left no gap in two magnets that are measured to have one of about 1 eV or more."}, "notes": ["The calculation keeps the crystal's symmetry, so it could miss a gap that needs orbitals or charges to order, or atoms to pair."], "caution": "The crystal's structure or ground state is in some doubt; see the notes after the results.", "structure": {"cell": {"a": 5.91, "c": 11.618}, "sites": [["Cu", "4d", 0, 0.5, 0.25], ["Ni", "2a", 0, 0, 0], ["Ge", "2b", 0, 0, 0.5], ["Te", "8i", 0.237, 0.237, 0.1276]], "relaxed_in": "r²SCAN+rVV10", "starting_structure": "a calculated one from the Open Quantum Materials Database"}, "values": {"band_gap_eV": 0.0, "sizes_of_the_largest_moments_within_atomic_spheres_μB": {"Ni": 0.98}}, "ground_state": {"method": "r²SCAN+rVV10", "program": "dft", "energy_above_hull_meV_per_atom": 75, "band_gap_eV": 0.0, "band_gap_with_spin_orbit_eV": 0.0, "magnetic_order": "antiferromagnetic", "kind_of_order_is_decided_in_this_method": false}, "notes_on_the_results": {"notes": ["The remaining notes are on the crystal's structure and ground state.", "The magnetic order is undecided, since the lowest states are too close to rank with confidence. DFT often gives a metal weak moments that the real one lacks, so this one's may not be real."]}, "run_times": {"this_property": ["HSE06 single point with band energies, 2 runs (16 atoms, 75 k-points, bands at 9 k-points, spin-polarised): 1.8 to 2.1 min each on 32 vCPUs (AMD EPYC).", "PBEsol+U single point, 4 runs (16 atoms, 8 k-points, spin-polarised): 11 to 19 s each on 4 vCPUs (AMD EPYC), summing to 61 s.", "PBEsol+U search for the lowest filling of the orbitals (16 atoms, 8 k-points, spin-polarised, light settings): 67 s on 4 vCPUs (AMD EPYC).", "Together these used 2.2 vCPU-hours."]}}